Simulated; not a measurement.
{"formula": "Rb3Li2TiF9", "space_group": "P-3m1", "property": "refractive index and optical absorption", "method": {"name": "r²SCAN by independent particles, moved to HSE06's gap, without excitons, local fields, phonons or spin–orbit coupling", "program": "dft", "known_error": "In our tests on 54 crystals with direct gaps over 1.2 eV, it missed the refractive index measured below the gap by 3% on average, while Abbe numbers were about a quarter too high, and absorption near the edge was often only half the measured."}, "notes": ["The onsets share the error of HSE06's gap. We have no test on such crystals, and in our tests on other compounds of early transition metals HSE06 was usually wider than the measured gap, mostly an edge of absorption, by 0.4 to 1.0 eV.", "The remaining notes are on the crystal's structure and ground state.", "The gap of a halide in r²SCAN is typically 25 to 35% too narrow, by our tests."], "structure": {"cell": {"a": 5.876, "c": 7.453}, "sites": [["Rb", "1a", 0, 0, 0], ["Rb", "2d", "1/3", "2/3", 0.3094], ["Li", "2d", "1/3", "2/3", 0.9035], ["Ti", "1b", 0, 0, 0.5], ["F", "3e", 0.5, 0, 0], ["F", "6i", 0.1506, 0.8494, 0.6447]], "relaxed_in": "r²SCAN", "starting_structure": "a calculated one from the Alexandria database"}, "values": {"refractive_index_at_long_wavelengths": 1.49, "electronic_permittivity": 2.21, "refractive_index_at_589_nm": 1.5, "refractive_index_at_589_nm_by_polarisation": {"across c": 1.49, "along c": 1.5}, "birefringence_at_long_wavelengths": 0.005, "birefringence_at_589_nm": 0.006, "abbe_number": 68, "onset_of_direct_absorption_at_1_per_μm_eV": 6.05, "onset_above_band_gap_eV": 0.49, "onset_of_direct_absorption_at_10_per_μm_eV": 7.55, "direct_absorption_at_589_nm_per_μm": 0, "efficiency_of_an_ideal_solar_cell_0.5_μm_thick_by_direct_absorption_percent": 0.0}, "ground_state": {"method": "r²SCAN", "program": "dft", "energy_above_hull_meV_per_atom": 22, "magnetic_order": "none"}, "notes_on_the_results": {"notes": ["Every transition is moved up by 1.65 eV, which makes the least direct gap 5.56 eV, as in HSE06. That is also its band gap.", "The transition across r²SCAN's least direct gap, at Γ, is forbidden or nearly so: its Kane energy 2|p|²/m is under 0.01 eV. The first transition at that point whose mean Kane energy is 1 eV or more lies 1.98 eV higher.", "Direct absorption that is under 1 per μm, but can still matter in a thick piece, begins at the least direct gap of 5.56 eV.", "The polarisations' onsets lie close together: their spread, from where one reaches 1 per μm to where all do, is 0.02 eV.", "Up to 13 eV, the mean ε₂, smoothed by 0.1 eV, has 6 peaks, of which the lowest in energy and the most prominent are 0.18 at 6.2 eV, 4.4 at 7.9 eV, 3.0 at 10.4 eV and 2.9 at 11.4 eV."]}, "run_times": {"this_property": ["HSE06 single point with band energies (15 atoms, 36 k-points, bands at 4 k-points): 27 s on 16 vCPUs (Intel Xeon).", "r²SCAN single point with independent-particle optics (15 atoms, 100 k-points, 107 bands, k·p interpolation between the k-points): 44 s on 4 vCPUs (Intel Xeon).", "r²SCAN single point with independent-particle optics (15 atoms, 100 k-points, 1 k-point for the optics, 32 empty bands): 21 s on 4 vCPUs (Intel Xeon).", "Together these used 12 vCPU-minutes."]}}